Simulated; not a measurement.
{"formula": "La2Pt4GaP3", "space_group": "P-4m2", "property": "optical response and colour of a metal", "method": {"name": "r²SCAN", "program": "dft", "known_error": "In our tests on 21 metals, its reflectance near 633 nm missed the measured one by 4 percentage points in the median, but by 19 to 28 in copper, TiN and AuAl₂, and in an earlier test by 38 in VN."}, "notes": ["The spectrum is that of independent particles, without local fields or spin–orbit coupling. The free electrons' damping isn't calculated, but taken as 0.1 eV. The transitions between bands are smeared by 0.1 eV, and their lifetimes, which would smooth peaks and dips, are left out.", "A reflectance is a flat surface's at normal incidence, and the colour is that of its mirror reflection in daylight. They and ε are means over polarisations. The film is free-standing and has that mean ε, and the sunlight is AM1.5G. The sphere is far smaller than the wavelength, and a value for a range is a mean over photon energy.", "r²SCAN misplaces the f levels of La, so the transitions from or to them are unreliable.", "The lowest plasmon is taken as the first energy at which ε₁ rises through zero with an ε₂ under 2, or under 5 if that zero is sharp. The strongest peak of energy loss can lie far higher. Over 8 eV ε₁ often grazes zero, so the plasmon can be many eV wide, and another zero could have counted. Its energy hasn't been tested against measurement."], "values": {"unscreened_plasma_energy_of_free_electrons_eV": 4.07, "least_unscreened_plasma_energy_over_polarisations_eV": 3.31, "polarisation_of_plasmon_and_onset": "across c", "lowest_plasmon_eV": 15.32, "interband_onset_eV": null, "reflectance_percent": {"450 nm": 43, "550 nm": 43, "633 nm": 46, "650 nm": 45}, "permittivity_at_633_nm": {"ε1": 5.6, "ε2": 16}, "interband_ε2": {"0.5 eV": 58, "0.75 eV": 29, "1 eV": 19, "1.25 eV": 12, "1.5 eV": 11, "2 eV": 16, "3 eV": 13, "5 eV": 8.4}, "colour_CIELAB": {"L*": 72, "a*": 3, "b*": 1, "C*": 3}, "sunlight_absorbed_by_an_opaque_piece_percent": 49, "daylight_through_a_10_nm_film_percent": 31, "width_of_hyperbolic_range_eV": 0.0, "absorption_of_a_small_sphere_in_water_um2_per_um3": {"400 to 700 nm": 15, "700 to 1350 nm": 8.8}, "mean_interband_ε2_from_800_to_2500_nm": 22}, "structure": {"cell": {"a": 4.297, "c": 9.884}, "sites": [["La", "2g", 0, 0.5, 0.247], ["Pt", "1a", 0, 0, 0], ["Pt", "1b", 0.5, 0.5, 0], ["Pt", "2g", 0, 0.5, 0.6267], ["Ga", "1c", 0.5, 0.5, 0.5], ["P", "1d", 0, 0, 0.5], ["P", "2g", 0, 0.5, 0.8686]], "relaxed_in": "r²SCAN", "starting_structure": "a calculated one from the Alexandria database"}, "ground_state": {"method": "r²SCAN", "program": "dft", "energy_above_hull_meV_per_atom": 109, "magnetic_order": "none"}, "notes_on_the_results": {"notes": ["The free electrons' plasma energy is 4.07 eV (4.4 across c and 3.3 along c). The plasmon is given for light polarised across c, where the crystal conducts best. That polarisation's ε₁ first rises through zero at 1.39 eV, but with an ε₂ of 11 that is too damped to count as a plasmon. The lowest zero that is sharp, or has little loss, is the plasmon at 15.32 eV.", "Up to 8 eV, the mean ε₂ of the transitions between bands has a local peak of 16 at 2.0 eV. For light polarised across c, the ε₂ of the transitions between bands is already over 1 at 0.3 eV, the lowest energy that is looked at, so no onset is given. A clear window, in which it stays under 1 just above the plasmon, is looked for only where the plasmon lies under 5 eV.", "Between 0.5 and 5 eV, a small sphere of it in water absorbs with its most prominent peak at 1.36 eV, where its cross-section for each volume is 12 μm² per μm³ and ε is −0.99 + 11i for the polarisation that absorbs most. By 5 eV that cross-section has risen further, to 46. The sphere's plasmon needs ε₁ near −3.5 and a small ε₂.", "From 6.20 eV to 6.61 eV, ε₁ is negative for one polarisation and positive for another, and that is the widest of several such stretches. But to count as hyperbolic it has to be larger in size than ε₂ in both, and no such range is 0.05 eV wide. Within that stretch it comes nearest at 6.44 eV, where ε is 3.0 + 9.2i across c and −0.53 + 7.3i along c."]}, "run_times": {"this_property": ["r²SCAN single point with independent-particle optics (10 atoms, 294 k-points, 147-point k-mesh for the optics, 161 bands, k·p interpolation between the k-points): 2.1 min on 4 vCPUs (Intel Xeon)."]}}